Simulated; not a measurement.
{"formula": "Na14Mn2O9", "space_group": "P-3", "property": "barrier to an ion's migration", "of": {"ion": "Na", "charge": 1, "mechanism": "vacancy", "path": "the easiest"}, "method": {"name": "r²SCAN+U (U = 1.7 eV on Mn) in a supercell, on paths from nudged elastic bands in the learned potential PET-OMat", "program": "The DFT code, with UPET 0.3.1 and ASE 3.30 for the paths", "known_error": "For vacancies of singly charged cations in eleven crystals in our tests, plain r²SCAN missed measured barriers by 0.1 eV on average, and at worst by 0.3 eV; none of those tests was on a magnet."}, "notes": ["The barrier is the least energy, above the lowest form of one isolated vacancy, at which the hops that were found join into an endless path. The energy to make the vacancy, its binding to other defects, and zero-point motion are left out.", "The supercell has 75 atoms and repeats every 11.4 Å, with the crystal's lattice held. The vacancy is made by removing Na⁺, against a uniform background charge, so no polaron goes with it.", "The potential's own figures and the size corrections come from structures that the learned potential PET-OMat relaxed and DFT didn't. The potential was trained on PBE, and has no notion of charge.", "Each energy has its own size correction, for the strain between the defect and its periodic copies, which the potential finds in a cell of 300 atoms.", "An element's sites are numbered in the order in which the structure lists them.", "The search follows a limited number of forms and hops, and can miss a lower path.", "Fixed settings of the search for hops, unless a run says otherwise: BFGS relaxes the defect's forms to 0.015 eV/Å or for 150 steps, whichever comes first. Each hop is first relaxed halfway along, in up to 5 of the roomiest ways past the atoms in between. Only hops that may bear on a barrier, and a few more, get a band, by one of those ways. Another way gets one only if its middle lies below that band's top, so a lower way can be missed. A band starts with 5 to 9 images between its ends, and has springs of 1 eV/Å² and the improved tangent. FIRE moves it to 0.3 eV/Å or for 25 steps, and then, with its top image climbing and looser limits for the others, to 0.04 eV/Å or for 80 steps. A band that passes a resting place is split there. A top image that hasn't settled is then moved on its own, by BFGS. A hop is given up if its ends relax to other places, if over 0.12 eV/Å is left on its top image, or if an atom jumps over 2.2 Å between images. In a larger cell BFGS relaxes each form and saddle to 0.01 eV/Å or for 110 steps, with a saddle kept from moving along its unstable mode, or along its band if none is found. It counts as lost there if its fastest atom's distance to one of its 4 nearest neighbours changes by over 0.3 Å. Any band still running 120 minutes into the search is stopped, and so is any relaxation at 180 minutes.", "Fixed settings of the denser bands in PET-OMat: up to 12 hops that still have no saddle, and may decide the easiest path or the barrier that was asked for, get such bands from two starts, and keep the lower. Those have 7 to 35 images between their ends, whatever number the run has set, and springs of 5 eV/Å². FIRE moves them whole for up to 250 steps, and only then do their top images climb, by BFGS. They are given up 220 minutes into the search, and in this potential the search's other two limits on time are 180 minutes longer than usual.", "Fixed settings of DFT's correction of a hop: it takes up to 10 quasi-Newton steps, which start from the potential's force constants and move no atom over 0.2 Å. They end once the next is predicted to change the energy by under 0.02 eV, or 0.06 after the last that is allowed, and that change is added. A saddle whose first forces reach 0.15 eV/Å (rms) is also tested by a step off it, if any step is left.", "The remaining notes are on the crystal's structure and ground state.", "In our tests on oxides of divalent Mn or Ni, the gap in r²SCAN with a U was mostly too narrow, by up to 1.8 eV.", "r²SCAN+U can choose the wrong magnetic order, or give one to a crystal that really has none."], "caution": "Some of these results are doubtful; see the notes after them.", "structure": {"cell": {"a": 6.625, "c": 9.287}, "sites": [["Na", "2c", 0, 0, 0.2522], ["Na", "6g", 0.0398, 0.36, 0.0912], ["Na", "6g", 0.0663, 0.6901, 0.4088], ["Mn", "2d", "1/3", "2/3", 0.7379], ["O", "1a", 0, 0, 0], ["O", "2d", "1/3", "2/3", 0.9615], ["O", "6g", 0.0525, 0.6953, 0.6625]], "relaxed_in": "r²SCAN+U (U = 1.7 eV on Mn)", "starting_structure": "a measured one from the Crystallography Open Database"}, "values": {"barrier_eV": 0.58, "path_crosses_the_crystal": "in the ab plane", "hops_calculated_in_DFT": [{"between": "Na1 and Na2", "length_Å": 2.71, "saddle_above_the_lowest_form_eV": 0.39}, {"between": "Na1 and Na3", "length_Å": 2.72, "saddle_above_the_lowest_form_eV": 0.46}, {"between": "Na2 and Na2", "length_Å": 2.75, "saddle_above_the_lowest_form_eV": 0.58}, {"between": "Na3 and Na3", "length_Å": 3.21, "direction": "in the ab plane", "saddle_above_the_lowest_form_eV": 0.71}, {"between": "Na2 and Na2", "length_Å": 3.45, "direction": "along ⟨1 −1 0⟩", "saddle_above_the_lowest_form_eV": 0.73}], "neighbours_of_the_moving_ion": {"at_the_limiting_saddle": "2 O at 2.16 Å and 2 Mn at 3.09 Å", "nearest_other_atom_there": "Na at 2.86 Å", "nearest_O_there_had_they_not_moved": "1.95 Å", "nearest_O_when_it_is_on_its_lattice_site": "4 at 2.33 to 2.44 Å"}, "size_correction_in_the_barrier_eV": 0.0, "by_the_learned_potential_alone": {"barrier_eV": 0.59, "energies_along_the_limiting_hop_without_size_correction_eV": [0.36, 0.43, 0.54, 0.59, 0.55, 0.44, 0.36], "limiting_hop_bows_by_Å": 0.0}}, "ground_state": {"method": "r²SCAN+U", "program": "dft", "energy_above_hull_meV_per_atom": 0, "magnetic_order": "ferromagnetic"}, "notes_on_the_results": {"notes": ["As the potential relaxes it, without DFT, the vacancy is lowest at Na1. It is 0.36 eV higher at Na2 and 0.38 eV higher at Na3.", "The supercell's net moment is 30.0 μB with the vacancy at rest, and 30.0 at the saddle. Each was started from one pattern of spins, and other states of the spins or orbitals, which weren't searched, could shift the barrier.", "On the potential's vacancy and saddle, r²SCAN+U found forces of 0.09 eV/Å (rms). Relaxing them in r²SCAN+U moved atoms by up to 0.04 Å. That took 1 step for the vacancy and 1 step for the saddle.", "Of 14 candidate hops, the potential has a finished band for 9. With no correction for the cell's size, it has the limiting hop's top at 0.59 eV. The lowest hops that this calculation left to the potential are one from Na2 to Na2, of 2.83 Å, with its top at 0.66 eV; one from Na3 to Na3, of 2.79 Å, at 0.74 eV; one from Na3 to Na3, of 2.86 Å, at 0.79 eV. Those with no finished band include one from Na2 to Na3, of 3.62 Å along ⟨101⟩, whose roughly relaxed middle lies at 0.84 eV.", "Joining hops into one network in all three directions takes 0.72 eV, by a calculation that rests partly on structures which only the potential relaxed.", "To the potential this lattice is squeezed, with a mean pressure of 2.7 GPa, which can shift its own values. PET-OMat learned the oxides and fluorides of Mn with a Hubbard U. PET-OMat takes no spins as input, and learned mostly from parallel ones.", "In the supercell the potential has 0.59 eV for the saddle that limits its own easiest path, and on the same structures, with no atom moved, a second potential, MACE-MPA-0, has 0.58 eV."]}, "run_times": {"this_property": ["The learned potential PET-OMat, relaxations and nudged elastic bands for a vacancy's hops, then single points of the smaller cell in MACE-MPA-0 (74 atoms, at least 9 paths, minima and saddles relaxed again with 299 atoms): 3.8 min on 16 vCPUs (AMD EPYC).", "The learned potential PET-OMat, finite-difference Hessian to precondition DFT's steps, 6 runs (74 atoms): 33 to 45 s each on 4 vCPUs (Intel Xeon), summing to 3.8 min.", "r²SCAN+U single point, 12 runs (74 atoms, 1 k-point, spin-polarised, charged cell): 31 s to 2.0 min each on 4 vCPUs (Intel Xeon), summing to 11 min.", "Together these used 2.0 vCPU-hours."]}}